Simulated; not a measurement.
{"molecule": "Ti(NMe2)3(SMe)", "what": "How tris(dimethylamido)(methanethiolato)titanium ionises, takes up an electron and breaks into ions, in the gas", "formula": "C7H21N3STi", "ligands": {"NMe2": "dimethylamido", "SMe": "methanethiolato"}, "about": "Each species is calculated as one molecule in vacuum, in its lowest form found. Molecules are chosen to fill series, and some have never been made.", "series": ["The ions of M(NMe2)3(SMe), in the gas", "The ions of Ti(SMe)X3, in the gas", "The ions of Ti(NMe2)3X, in the gas", "The ions of Ti(NMe2)₄₋ₙ(SMe)ₙ, in the gas", "Ions by the loss of NMe2 from M(NMe2)3(SMe), in the gas", "Ions by the loss of X from Ti(SMe)X3, in the gas", "Ions by the loss of NMe2 from Ti(NMe2)3X, in the gas", "Ions by the loss of SMe from M(NMe2)3(SMe), in the gas", "Ions by the loss of SMe from Ti(SMe)X3, in the gas", "Ions by the loss of X from Ti(NMe2)3X, in the gas"], "method": {"program": "PySCF 2.15.1, with density fitting. Our own code converges most of its orbitals, by direct minimisation, moves the atoms, and does some of its sums in a faster order.", "structures": "Relaxed in ωB97X-D3(BJ) and def2-TZVP (def2-SVP on C and H past 12 atoms), with core potentials beyond Kr, and with diffuse s and p functions for an anion. Differences of its forces gave the harmonic vibrations. Hirshfeld's charges and spins rest on spherical, spin-restricted Hartree–Fock atoms in their ground configurations, with fractional fillings.", "search": "A neutral's shapes, conformers and spins were searched with the learned potential OrbMol-v2, and then with DFT. Each ion was relaxed in its likely spins, first in def2-SVP, from the neutral's structure, from forms that the potential proposed and, with up to 8 atoms, from stretched and bent ones. NMe2⁺ and SMe⁺ also started with a hydrogen moved on to the radical's N, O or S. An ion is given in the lowest form that any start reached, even if its bonds changed. Other isomers weren't searched for, and may lie lower.", "energies": "Differences of single points on those structures, with all electrons and scalar relativity (X2C), in x2c-TZVPPall with diffuse s, p and d functions (on H, x2c-TZVPall with a diffuse s). Each electronic state is the lowest found in ωB97X-D3(BJ), and the other methods start from it. Open shells are unrestricted, and so is a singlet where that was found to lower it. The main method is ωB97M-V, whose VV10 term is added after convergence, and B2GP-PLYP is a double hybrid. Each species has the spin that is lowest in ωB97M-V, unless all three other functionals put another lower. PBE0, and r²SCAN more so, tend to spread a hole or an extra electron too widely, which makes such ions too stable. An anion counts only if it holds its electron, in ωB97M-V and at its own structure, since the energy of one that doesn't depends on the basis.", "shared_terms": "Every method's value includes the same spin–orbit shift, from two-component X2C with Boettger's screening, in a split-valence basis, with 30% exact and 70% non-collinear Slater exchange, whose spin part is scaled where a transition metal's spin would otherwise change. In tests that scaling itself lowered a state by up to 0.14 eV (2% of an ionisation energy), and which states had it isn't recorded. The shift can also miss much of a degenerate level's lowering, which matters most in small radicals of heavy metals. Adiabatic values and thresholds are for 0 K, with the same unscaled zero-point energies. Vertical ones have none. An affinity is positive where the anion lies below the neutral.", "neutrals_whose_search_was_refined_in_PBE0-D3(BJ)_in_dft": ["Ti(NMe2)3(SMe)", "NMe2", "Ti(NMe2)3", "SMe"]}, "checks_against_measurements": ["On 24 measured vertical ionisation energies of transition metals' compounds (d⁰ and d¹⁰ halides and oxides, metallocenes and two carbonyls), ωB97M-V is off by a mean of 0.22 eV (2.3%), which passes the limit of 5% that was set beforehand, as do its trends. It had no case like this one, so this counts as unchecked.", "On 23 measured adiabatic ionisation energies of transition metals' compounds (small oxides, carbonyls, Cp compounds and three monofluorides), ωB97M-V is off by a mean of 0.22 eV (2.9%), which passes the limit of 5% that was set beforehand, as do its trends. It had no case like this one, so this counts as unchecked.", "On 36 measured adiabatic electron affinities of transition metals' compounds (mostly oxides and carbonyls, with only two halides), ωB97M-V is off by a mean of 0.20 eV (9.8%), which passes the limit of 12% that was set beforehand, as do its trends. It had no case like this one, so this counts as unchecked.", "On 14 measured vertical detachment energies (two thirds of them of metal halides' closed-shell anions), ωB97M-V is off by a mean of 0.13 eV (2.7%), but that is too few to judge. It gave no value for 1 more. Its mean signed error is -2.0%, and its largest is 0.22 eV. Its differences between related molecules are 17% off, and 5 of the 5 that are clearly not zero have the right sign. The other methods' mean errors are PBE0-D3(BJ) 11.1% on 14, r²SCAN-D4 15.0% on 14, B2GP-PLYP-D3(BJ) 5.4% on 14, CCSD(T) 1.2% on 14.", "On 16 measured thresholds of dissociative ionisation (of halomethanes, three hydrides and three carbonyls), ωB97M-V is off by a mean of 0.25 eV (2.1%), which passes the limit of 3% that was set beforehand, as do its trends. It had no case like this one, so this counts as unchecked.", "Vertical affinities and the other thresholds have no check of their own."], "check_of_the_search": "120 of these molecules, of up to 25 atoms, were drawn at random and calculated again from other starts, with twice the search. Of 63 main-group ones, 59 kept their ionisation energies and adiabatic affinity within 0.05 eV (about 0.5% of an ionisation energy), and in 1 a value changed by over 0.2 eV or only one search found the ion. Of 57 with a transition metal, 54 kept their ionisation energies and adiabatic affinity within 0.05 eV (about 0.5% of an ionisation energy), and in none a value changed by over 0.2 eV or only one search found the ion.", "check_in_a_second_code": "Psi4 1.11 repeated ωB97M-V's single points for 56 small molecules drawn at random, from its own first guess and with no search for the electronic state. Of 99 adiabatic ionisation energies and affinities, 88 agree within 0.02 eV (about 0.2% of an ionisation energy, or 1% of an affinity), and 9 differ by over 0.1 eV. In 8 of those Psi4's total energies are the higher, as they would be if it stopped in a higher state. The median difference is 0.3 meV. ", "doubts": ["For 53 smaller compounds of Ti(IV), ωB97M-V's adiabatic affinities were a median 0.24 eV (14%) above CCSD(T)'s, its covalent bond energies 0.31 eV (8%) below, and its thresholds of attachment 0.37 eV (15%) below. The double hybrid's medians were within about 0.1 eV.", "Some of these results are doubtful; see the notes after them."], "ionisation": {"vertical_ionisation_energy": {"eV": {"ωB97M-V": 7.76, "PBE0-D3(BJ)": 7.38, "r²SCAN-D4": 7.14, "B2GP-PLYP-D3(BJ)": 7.58}, "agreement": "They agree on its sign, and span 0.62 eV (8% of ωB97M-V's).", "of_which_eV": {"spin–orbit": 0.0}}, "adiabatic_ionisation_energy": {"eV": {"ωB97M-V": 7.17, "PBE0-D3(BJ)": 6.95, "r²SCAN-D4": 6.8, "B2GP-PLYP-D3(BJ)": 7.06}, "agreement": "They agree on its sign, and span 0.37 eV (5% of ωB97M-V's).", "of_which_eV": {"zero-point": -0.02, "spin–orbit": 0.0}}, "the_ion's_relaxation_from_the_neutral's_structure_in_ωB97M-V_eV": -0.58, "the_orbital_that_is_emptied_in_ωB97M-V": {"percent_on": {"S 3p": 66, "N 2p": 20, "H 1s": 8}, "rms_radius_Å": 2.2, "without_that_electron_it_is_a": "doublet"}}, "attachment": {"adiabatic_electron_affinity": {"eV": {"ωB97M-V": 0.91, "PBE0-D3(BJ)": 0.73, "r²SCAN-D4": 0.49, "B2GP-PLYP-D3(BJ)": 0.44}, "agreement": "They agree on its sign, and span 0.47 eV (52% of ωB97M-V's).", "of_which_eV": {"zero-point": 0.14, "spin–orbit": 0.0}}, "anion's_vertical_detachment_energy": {"eV": {"ωB97M-V": 1.44, "PBE0-D3(BJ)": 1.22, "r²SCAN-D4": 0.92, "B2GP-PLYP-D3(BJ)": 0.92}, "agreement": "They agree on its sign, and span 0.52 eV (36% of ωB97M-V's).", "of_which_eV": {"spin–orbit": 0.0}}, "the_extra_electron's_orbital_in_the_relaxed_anion_in_ωB97M-V": {"percent_on": {"Ti 3d": 92}, "rms_radius_Å": 1.2, "without_that_electron_it_is_a": "singlet"}, "notes": ["At the neutral's structure, Ti(NMe2)3(SMe)⁻ isn't bound in these calculations, so no vertical affinity is given.", "With its dipole of 2.5 D in ωB97M-V, the neutral may hold an electron very weakly at its own structure, farther out than these bases reach."]}, "breaking": {"a_threshold_is": "The least energy that an electron has to bring, for two parts at rest in their lowest forms. An ion can appear later than that, since no barrier or rate of breaking is calculated, and attachment happens only at the molecule's resonances, which aren't calculated either. A negative threshold means that the step gives out energy. To break a bond into neutrals or an ion pair, an electron usually has to excite the molecule first, which can take several eV more than the energy given. Only the breaks that are listed were calculated, and another, such as one within a ligand or the loss of H2 or HX, may need less.", "breaks": [{"parts": [{"species": "Ti(NMe2)2(SMe)", "name": "bis(dimethylamido)(methanethiolato)titanium", "spins": {"Ti(NMe2)2(SMe)": "doublet", "Ti(NMe2)2(SMe)⁺": "singlet", "Ti(NMe2)2(SMe)⁻": "triplet"}, "in_ωB97M-V_eV": {"adiabatic ionisation energy, to Ti(NMe2)2(SMe)⁺ (rearranged)": 6.21, "adiabatic electron affinity": 0.57}, "notes": ["Ti(NMe2)2(SMe)⁺ has 1 new Ti–C contact at a bonding distance (2.47 Å) and 1 new Ti–H contact at a bonding distance (2.03 Å)."]}, {"species": "NMe2", "name": "dimethylaminyl radical", "spins": {"NMe2": "doublet", "NMe2⁺": "singlet", "NMe2⁻": "singlet"}, "in_ωB97M-V_eV": {"adiabatic ionisation energy, to NMe2⁺ (rearranged)": 5.76, "adiabatic electron affinity": 0.47}, "notes": ["NMe2⁺ has 1 stretched or broken C–H bond (1.97 Å) and 1 new N–H contact at a bonding distance (1.02 Å).", "In the search's def2-SVP, the lowest form with the neutral's bonds is a triplet 3.2 eV higher, which may not be a minimum."]}], "thresholds": [{"bond dissociation energy at 0 K": "Ti(NMe2)3(SMe) → Ti(NMe2)2(SMe) + NMe2", "eV": {"ωB97M-V": 3.26, "PBE0-D3(BJ)": 3.28, "r²SCAN-D4": 3.37, "B2GP-PLYP-D3(BJ)": 3.7}, "agreement": "They agree on its sign, and span 0.44 eV (13% of ωB97M-V's).", "of_which_eV": {"zero-point": -0.15, "spin–orbit": 0.0}}, {"dissociative ionisation": "e⁻ + Ti(NMe2)3(SMe) → Ti(NMe2)2(SMe)⁺ (rearranged) + NMe2 + 2 e⁻", "eV": {"ωB97M-V": 9.47, "PBE0-D3(BJ)": 9.34, "r²SCAN-D4": 9.25, "B2GP-PLYP-D3(BJ)": 9.44}, "agreement": "They agree on its sign, and span 0.22 eV (2% of ωB97M-V's).", "of_which_eV": {"zero-point": -0.1, "spin–orbit": 0.0}, "dissociation_energy_of_Ti(NMe2)3(SMe)⁺_into_these_in_ωB97M-V_eV": 2.31}, {"dissociative ionisation": "e⁻ + Ti(NMe2)3(SMe) → Ti(NMe2)2(SMe) + NMe2⁺ (rearranged) + 2 e⁻", "eV": {"ωB97M-V": 9.02, "PBE0-D3(BJ)": 9.17, "r²SCAN-D4": 9.37, "B2GP-PLYP-D3(BJ)": 9.43}, "agreement": "They agree on its sign, and span 0.41 eV (5% of ωB97M-V's).", "of_which_eV": {"zero-point": 0.0, "spin–orbit": 0.0}, "dissociation_energy_of_Ti(NMe2)3(SMe)⁺_into_these_in_ωB97M-V_eV": 1.85}, {"dissociative attachment": "e⁻ + Ti(NMe2)3(SMe) → Ti(NMe2)2(SMe)⁻ + NMe2", "eV": {"ωB97M-V": 2.69, "PBE0-D3(BJ)": 2.73, "r²SCAN-D4": 2.89, "B2GP-PLYP-D3(BJ)": 3.29}, "agreement": "They agree on its sign, and span 0.60 eV (22% of ωB97M-V's).", "of_which_eV": {"zero-point": -0.25, "spin–orbit": 0.0}, "dissociation_energy_of_Ti(NMe2)3(SMe)⁻_into_these_in_ωB97M-V_eV": 3.6}, {"dissociative attachment": "e⁻ + Ti(NMe2)3(SMe) → Ti(NMe2)2(SMe) + NMe2⁻", "eV": {"ωB97M-V": 2.8, "PBE0-D3(BJ)": 2.88, "r²SCAN-D4": 2.97, "B2GP-PLYP-D3(BJ)": 3.24}, "agreement": "They agree on its sign, and span 0.44 eV (16% of ωB97M-V's).", "of_which_eV": {"zero-point": -0.23, "spin–orbit": 0.0}, "dissociation_energy_of_Ti(NMe2)3(SMe)⁻_into_these_in_ωB97M-V_eV": 3.71}, {"ion pair": "e⁻ + Ti(NMe2)3(SMe) → Ti(NMe2)2(SMe)⁻ + NMe2⁺ (rearranged) + e⁻", "eV": {"ωB97M-V": 8.44, "PBE0-D3(BJ)": 8.62, "r²SCAN-D4": 8.89, "B2GP-PLYP-D3(BJ)": 9.02}, "agreement": "They agree on its sign, and span 0.58 eV (7% of ωB97M-V's).", "of_which_eV": {"zero-point": -0.1, "spin–orbit": 0.0}}]}, {"parts": [{"species": "Ti(NMe2)3", "name": "tris(dimethylamido)titanium", "spins": {"Ti(NMe2)3": "doublet", "Ti(NMe2)3⁺": "singlet", "Ti(NMe2)3⁻": "triplet"}, "in_ωB97M-V_eV": {"adiabatic ionisation energy": 5.76, "adiabatic electron affinity": 0.04}}, {"species": "SMe", "name": "methanethiyl radical", "spins": {"SMe": "doublet", "SMe⁺": "singlet", "SMe⁻": "singlet"}, "in_ωB97M-V_eV": {"adiabatic ionisation energy, to SMe⁺ (rearranged)": 7.86, "adiabatic electron affinity": 1.8}, "notes": ["SMe⁺ has 1 stretched or broken C–H bond (2.25 Å) and 1 new S–H contact at a bonding distance (1.35 Å).", "In the search's def2-SVP, the lowest form with the neutral's bonds is a triplet 1.2 eV higher, which may not be a minimum."]}], "thresholds": [{"bond dissociation energy at 0 K": "Ti(NMe2)3(SMe) → Ti(NMe2)3 + SMe", "eV": {"ωB97M-V": 3.23, "PBE0-D3(BJ)": 3.32, "r²SCAN-D4": 3.46, "B2GP-PLYP-D3(BJ)": 3.66}, "agreement": "They agree on its sign, and span 0.43 eV (13% of ωB97M-V's).", "of_which_eV": {"zero-point": -0.13, "spin–orbit": -0.01}}, {"dissociative ionisation": "e⁻ + Ti(NMe2)3(SMe) → Ti(NMe2)3⁺ + SMe + 2 e⁻", "eV": {"ωB97M-V": 8.99, "PBE0-D3(BJ)": 8.92, "r²SCAN-D4": 8.86, "B2GP-PLYP-D3(BJ)": 8.96}, "agreement": "They agree on its sign, and span 0.13 eV (1% of ωB97M-V's).", "of_which_eV": {"zero-point": -0.05, "spin–orbit": -0.01}, "dissociation_energy_of_Ti(NMe2)3(SMe)⁺_into_these_in_ωB97M-V_eV": 1.82}, {"dissociative ionisation": "e⁻ + Ti(NMe2)3(SMe) → Ti(NMe2)3 + SMe⁺ (rearranged) + 2 e⁻", "eV": {"ωB97M-V": 11.09, "PBE0-D3(BJ)": 11.32, "r²SCAN-D4": 11.45, "B2GP-PLYP-D3(BJ)": 11.57}, "agreement": "They agree on its sign, and span 0.48 eV (4% of ωB97M-V's).", "of_which_eV": {"zero-point": -0.14, "spin–orbit": 0.0}, "dissociation_energy_of_Ti(NMe2)3(SMe)⁺_into_these_in_ωB97M-V_eV": 3.92}, {"dissociative attachment": "e⁻ + Ti(NMe2)3(SMe) → Ti(NMe2)3⁻ + SMe", "eV": {"ωB97M-V": 3.2, "PBE0-D3(BJ)": 3.24, "r²SCAN-D4": 3.45, "B2GP-PLYP-D3(BJ)": 3.7}, "agreement": "They agree on its sign, and span 0.50 eV (16% of ωB97M-V's).", "of_which_eV": {"zero-point": -0.27, "spin–orbit": -0.01}, "dissociation_energy_of_Ti(NMe2)3(SMe)⁻_into_these_in_ωB97M-V_eV": 4.11}, {"dissociative attachment": "e⁻ + Ti(NMe2)3(SMe) → Ti(NMe2)3 + SMe⁻", "eV": {"ωB97M-V": 1.44, "PBE0-D3(BJ)": 1.62, "r²SCAN-D4": 1.77, "B2GP-PLYP-D3(BJ)": 1.94}, "agreement": "They agree on its sign, and span 0.50 eV (35% of ωB97M-V's).", "of_which_eV": {"zero-point": -0.12, "spin–orbit": 0.0}, "dissociation_energy_of_Ti(NMe2)3(SMe)⁻_into_these_in_ωB97M-V_eV": 2.35}, {"ion pair": "e⁻ + Ti(NMe2)3(SMe) → Ti(NMe2)3⁺ + SMe⁻ + e⁻", "eV": {"ωB97M-V": 7.19, "PBE0-D3(BJ)": 7.23, "r²SCAN-D4": 7.16, "B2GP-PLYP-D3(BJ)": 7.23}, "agreement": "They agree on its sign, and span 0.07 eV (1% of ωB97M-V's).", "of_which_eV": {"zero-point": -0.04, "spin–orbit": 0.0}}]}], "notes": ["In ωB97M-V the lowest dissociative ionisation here is e⁻ + Ti(NMe2)3(SMe) → Ti(NMe2)3⁺ + SMe + 2 e⁻, at 8.99 eV. It's the lowest in the other methods too.", "In ωB97M-V the lowest dissociative attachment here is e⁻ + Ti(NMe2)3(SMe) → Ti(NMe2)3 + SMe⁻, at 1.44 eV. It's the lowest in the other methods too."]}, "structures": [{"species": "Ti(NMe2)3(SMe)", "spin": "singlet", "in_ωB97X-D3(BJ)": {"parts": [{"part": "Ti", "count": 1, "Hirshfeld_charge_e": 0.44}, {"part": "NMe2", "count": 1, "distances_Å": {"Ti–N": 1.864}, "Hirshfeld_charge_e": -0.05}, {"part": "NMe2", "count": 2, "distances_Å": {"Ti–N": 1.878}, "Hirshfeld_charge_e": -0.08}, {"part": "SMe", "count": 1, "distances_Å": {"Ti–S": 2.339}, "Hirshfeld_charge_e": -0.22}], "angles_degrees": {"N–Ti–N": [108, 110, 111], "N–Ti–S": [106, 109, 113]}, "zero_point_energy_eV": 7.8, "atoms_Å": "Ti 0.000 0.000 0.000; C 1.011 0.885 2.413; N 1.292 0.912 0.988; C 2.429 1.720 0.615; H 0.806 1.898 2.805; H 1.853 0.453 2.987; H 0.116 0.271 2.617; H 2.568 1.694 -0.475; H 3.359 1.346 1.087; H 2.296 2.774 0.926; C 0.833 -2.556 1.387; N 0.003 -1.820 0.461; C -1.088 -2.599 -0.094; H 1.639 -1.912 1.767; H 1.301 -3.432 0.898; H 0.250 -2.930 2.251; H -1.781 -2.956 0.691; H -1.677 -1.990 -0.801; H -0.714 -3.480 -0.650; C 0.308 1.476 -2.393; N 0.353 0.135 -1.838; C 0.629 -0.892 -2.818; H -0.478 1.569 -3.167; H 0.080 2.212 -1.604; H 1.274 1.757 -2.857; H -0.144 -0.913 -3.612; H 0.657 -1.878 -2.335; H 1.605 -0.725 -3.312; C -3.104 0.442 -0.866; S -2.027 1.073 0.455; H -3.570 -0.511 -0.575; H -2.548 0.299 -1.804; H -3.904 1.174 -1.047"}}, {"species": "Ti(NMe2)3(SMe)⁺", "spin": "doublet", "⟨S²⟩_in_ωB97M-V": 0.77, "starts_relaxed": {"by the learned potential": 36, "by DFT": 3}, "in_ωB97X-D3(BJ)": {"parts": [{"part": "Ti", "count": 1, "Hirshfeld_charge_e": 0.47, "Hirshfeld_spin": -0.06}, {"part": "NMe2", "count": 1, "distances_Å": {"Ti–N": 1.836}, "Hirshfeld_charge_e": 0.07, "Hirshfeld_spin": 0.01}, {"part": "NMe2", "count": 1, "distances_Å": {"Ti–N": 1.841}, "Hirshfeld_charge_e": 0.09, "Hirshfeld_spin": 0.12}, {"part": "NMe2", "count": 1, "distances_Å": {"Ti–N": 2.086}, "Hirshfeld_charge_e": 0.39, "Hirshfeld_spin": 0.9}, {"part": "SMe", "count": 1, "distances_Å": {"Ti–S": 2.257}, "Hirshfeld_charge_e": -0.02, "Hirshfeld_spin": 0.03}], "angles_degrees": {"N–Ti–N": [99, 108, 115], "N–Ti–S": [106, 111, 116]}, "zero_point_energy_eV": 7.783, "atoms_Å": "Ti 0.000 0.000 0.000; C -0.721 -2.590 0.238; N -1.298 -1.294 -0.107; C -2.714 -1.324 -0.429; H -0.837 -3.310 -0.590; H -1.188 -3.015 1.142; H 0.363 -2.491 0.444; H -3.082 -0.309 -0.628; H -3.291 -1.736 0.416; H -2.906 -1.953 -1.316; C -1.390 1.763 -1.713; N -0.522 1.679 -0.544; C -0.150 2.968 0.024; H -0.918 2.372 -2.503; H -2.360 2.222 -1.455; H -1.583 0.761 -2.130; H -1.048 3.509 0.369; H 0.516 2.827 0.887; H 0.360 3.591 -0.730; C 1.271 -1.273 -2.593; N 1.428 -0.383 -1.472; C 2.674 0.342 -1.427; H 0.358 -1.872 -2.491; H 1.210 -0.676 -3.523; H 2.152 -1.932 -2.690; H 2.875 0.822 -2.400; H 3.498 -0.368 -1.226; H 2.661 1.096 -0.629; C 0.709 -1.247 3.065; S 1.142 0.111 1.943; H 1.273 -2.152 2.805; H -0.369 -1.451 3.038; H 0.986 -0.936 4.080"}}, {"species": "Ti(NMe2)3(SMe)⁻", "spin": "doublet", "⟨S²⟩_in_ωB97M-V": 0.75, "starts_relaxed": {"by the learned potential": 36, "by DFT": 2}, "in_ωB97X-D3(BJ)": {"parts": [{"part": "Ti", "count": 1, "Hirshfeld_charge_e": 0.38, "Hirshfeld_spin": 0.88}, {"part": "NMe2", "count": 1, "distances_Å": {"Ti–N": 1.969}, "Hirshfeld_charge_e": -0.32, "Hirshfeld_spin": 0.02}, {"part": "NMe2", "count": 2, "distances_Å": {"Ti–N": 1.981}, "Hirshfeld_charge_e": -0.34, "Hirshfeld_spin": 0.02}, {"part": "SMe", "count": 1, "distances_Å": {"Ti–S": 2.413}, "Hirshfeld_charge_e": -0.37, "Hirshfeld_spin": 0.04}], "angles_degrees": {"N–Ti–N": [108, 109, 112], "N–Ti–S": [107, 108, 112]}, "zero_point_energy_eV": 7.66, "atoms_Å": "Ti 0.000 0.000 0.000; C 2.720 0.636 -1.093; N 1.603 -0.273 -1.110; C 1.915 -1.506 -1.784; H 3.625 0.195 -0.613; H 2.462 1.550 -0.531; H 3.031 0.951 -2.117; H 1.048 -2.186 -1.755; H 2.182 -1.348 -2.855; H 2.776 -2.043 -1.321; C -0.194 2.833 -0.984; N -0.371 1.941 0.132; C -1.151 2.544 1.182; H -1.160 3.179 -1.420; H 0.370 2.334 -1.791; H 0.371 3.755 -0.707; H -0.665 3.457 1.600; H -2.165 2.860 0.842; H -1.288 1.831 2.012; C -1.714 -1.001 -2.247; N -1.493 -0.997 -0.825; C -2.605 -1.561 -0.105; H -2.626 -0.433 -2.547; H -0.855 -0.546 -2.771; H -1.840 -2.032 -2.656; H -2.418 -1.522 0.981; H -2.786 -2.628 -0.373; H -3.564 -1.024 -0.301; C 1.490 0.430 2.861; S 0.315 -0.817 2.249; H 1.653 0.298 3.943; H 1.116 1.451 2.687; H 2.465 0.335 2.356"}}], "notes_on_the_results": {"doubts": ["The singlet of Ti(NMe2)3⁻ lies too close to its triplet to be sure of its spin."]}, "run_times": ["ωB97X-D3(BJ) relaxations of a neutral species, with its vibrations, and its single points in four functionals and with spin–orbit coupling, and its ions at that structure, its Hartree–Fock orbitals and its dipole in small fields, in PySCF, 2 runs (28 to 33 atoms): 2,725 to 3,036 s each on 16 vCPUs (AMD EPYC, Intel Xeon).", "search over the ions' shapes, conformers and spins, with the learned potential OrbMol-v2, 5 runs (5 to 33 atoms): 27 to 336 s each on 4 vCPUs (AMD EPYC).", "ωB97X-D3(BJ) relaxations of a cation, with its vibrations, and its single points in four functionals and with spin–orbit coupling, in PySCF, 2 runs (28 to 33 atoms): 1,935 to 4,264 s each on 16 vCPUs (AMD EPYC, Intel Xeon).", "ωB97X-D3(BJ) relaxations of an anion, with its vibrations, and its single points in four functionals and with spin–orbit coupling, in PySCF, 2 runs (28 to 33 atoms): 4,693 to 5,246 s each on 16 vCPUs (AMD EPYC, Intel Xeon).", "search over shapes, conformers and spins, with the learned potential OrbMol-v2 (24 atoms): 82 s on 4 vCPUs (AMD EPYC).", "ωB97X-D3(BJ) relaxations of a neutral species, with its vibrations, and its single points in four functionals and with spin–orbit coupling, and its ions at that structure, its Hartree–Fock orbitals and its dipole in small fields, in PySCF (24 atoms): 3,001 s on 8 vCPUs (AMD EPYC).", "ωB97X-D3(BJ) relaxations of a cation, with its vibrations, and its single points in four functionals and with spin–orbit coupling, in PySCF (24 atoms): 2,463 s on 8 vCPUs (AMD EPYC).", "ωB97X-D3(BJ) relaxations of an anion, with its vibrations, and its single points in four functionals and with spin–orbit coupling, in PySCF (24 atoms): 4,886 s on 8 vCPUs (AMD EPYC).", "ωB97X-D3(BJ) relaxations of a neutral species, with its vibrations, and its single points in four functionals and with spin–orbit coupling, and its ions at that structure, its Hartree–Fock orbitals and its dipole in small fields, in PySCF, 2 runs (5 to 9 atoms): 114 to 333 s each on 4 vCPUs (AMD EPYC).", "ωB97X-D3(BJ) relaxations of a cation, with its vibrations, and its single points in four functionals and with spin–orbit coupling, in PySCF, 2 runs (5 to 9 atoms): 112 to 185 s each on 4 vCPUs (AMD EPYC, Intel Xeon).", "ωB97X-D3(BJ) relaxations of an anion, with its vibrations, and its single points in four functionals and with spin–orbit coupling, in PySCF, 2 runs (5 to 9 atoms): 72 to 236 s each on 4 vCPUs (AMD EPYC)."]}